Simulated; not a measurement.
{"formula": "CaPd4Al3", "space_group": "R-3m", "property": "orbital make-up of the electronic states", "method": {"name": "r²SCAN, with Löwdin's projections of the states", "program": "our DFT code", "known_error": "In our tests on 61 crystals, our DFT code and VASP agreed within 0.05 eV on a centre and 1 point on a share nine times in ten, but another choice of orbitals often changes a share by 10 to 60% of itself, and typically moves a centre by 0.1 eV, or by 0.3 for an early metal's d and 0.7 for a metal's p."}, "notes": ["Our DFT code projects the states on free atoms' orbitals, made orthogonal by Löwdin's method, and our own script averages over energy, so counts and shares are approximate.", "A shell's centre is the mean energy of the middle 80% of its filled states, over all its element's atoms, and its marks are the means around their 10% and 90% points. Its count includes its share of the bonds, so a formally empty shell has one too.", "Energies are from the Fermi level, and states are counted down to −12 eV, or −17 for Al 3p. A shell may have gaps between its marks, so its centre is a mean and needn't be a level. Weight in a distant band can pull a mark far out, and the centre too.", "Densities of states are of both spins, and are converged to about 5%, except beside narrow peaks and in dips. Those at the Fermi level are averaged over about 0.1 eV, so beside a steep edge they take in its tail.", "The rest of the states lies in shells that aren't named, such as most elements' outer s, or in no orbital, as between the atoms. Most metals' empty p shells aren't projected on, so their neighbours' counts and shares take in part of that weight.", "The empty d shell of Ca is projected on for the shares, and not for the counts.", "The d shell of Ca is wide enough to take in part of the neighbours' states, so its weight at the Fermi level can be too high."], "values": {"filled_shells": {"Pd 4d": {"electrons_per_atom": 9.4, "centre_eV": -3.76, "lower_mark_eV": -5.5, "upper_mark_eV": -2.3}, "Al 3p": {"electrons_per_atom": 2.2, "centre_eV": -3.66, "lower_mark_eV": -7.2, "upper_mark_eV": -0.6}}, "states_at_the_fermi_level_per_eV_per_atom": 0.37, "mean_states_per_eV_per_atom_in_ranges_from_the_fermi_level": {"−1.5 to 0 eV": 0.35, "−0.3 to 0 eV": 0.33, "0 to 0.3 eV": 0.37, "0 to 1.5 eV": 0.37}, "shares_at_the_fermi_level_percent": {"Al 3p": 36, "Pd 4d": 25, "Ca 3d": 14, "the rest": 25}, "states_at_the_fermi_level_per_eV_per_atom_of_its_element": {"Ca 3d": 0.41, "Pd 4d": 0.19, "Al 3p": 0.36}}, "structure": {"cell": {"a": 4.313, "c": 25.147}, "sites": [["Ca", "3a", 0, 0, 0], ["Pd", "6c", 0, 0, 0.1329], ["Pd", "6c", 0, 0, 0.4035], ["Al", "3b", 0, 0, 0.5], ["Al", "6c", 0, 0, 0.2393]], "relaxed_in": "r²SCAN", "starting_structure": "a calculated one from the Alexandria database"}, "ground_state": {"method": "r²SCAN", "program": "our DFT code", "energy_above_hull_meV_per_atom": 61, "magnetic_order": "none"}, "notes_on_the_results": {"notes": ["Within 1.5 eV of the Fermi level the density of states, per eV and atom and averaged over about 0.1 eV, is highest (0.43) at −0.70 eV. Within 1.5 eV of the Fermi level it is lowest (0.27) at the lower end of that range."]}, "run_times": {"this_property": ["Our DFT code, r²SCAN single point with density of states, 2 runs (8 atoms, 10×10×10 k-mesh, 18×18×18 k-mesh for the density of states): 18 to 23 s each on 16 vCPUs (AMD EPYC).", "Of these, the runs added for the analysis of the shells (methods run: r²SCAN) used 6.1 vCPU-minutes.", "Of these, the runs added for the analysis of the Fermi level (methods run: r²SCAN) used 4.8 vCPU-minutes.", "A calculation may also rest on runs that weren't added for it."]}}